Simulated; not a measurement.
{"formula": "InSiS3", "space_group": "P-31m", "property": "Seebeck coefficient against doping and temperature", "of": {"carriers": "electrons"}, "method": {"name": "Boltzmann equation at a constant relaxation time, on HSE06's bands with spin–orbit coupling, as our own script fitted them to its levels and r²SCAN's", "program": "The DFT code and BoltzTraP2 26.3.1"}, "notes": ["BoltzTraP2 interpolated the bands from 167 k-points that symmetry leaves distinct, and misses further points near the edges by about 2 meV.", "Each mass is that of one parabolic band with as many electrons and the same conductivity or Seebeck coefficient.", "The values without an axis are for grains of all orientations side by side.", "While one sign of carrier conducts, the coefficient depends on how the relaxation time changes with energy, and not on its length. The second set of values has scattering in proportion to the density of states, which in doped crystals missed measurements by more, nearly always falling short, and sometimes had the wrong sign.", "Doping only moves the Fermi level in the static crystal's bands, which is crude at 10²¹ per cm³. Phonon drag and polarons are left out, and whether the crystal can be so doped or so heated isn't calculated.", "The remaining notes are on the crystal's structure and ground state.", "The gap in r²SCAN+rVV10 is typically 20 to 30% too narrow, by our tests."], "caution": "Some of these results are doubtful; see the notes after them.", "structure": {"cell": {"a": 6.209, "c": 6.546}, "sites": [["In", "2c", "1/3", "2/3", 0], ["Si", "2e", 0, 0, 0.1721], ["S", "6k", 0.3324, 0, 0.2568]], "relaxed_in": "r²SCAN+rVV10", "starting_structure": "a calculated one from the Alexandria database"}, "values": {"net_doping_per_cm3": [1e+18, 1e+19, 1e+20, 1e+21], "seebeck_coefficient_microvolt_per_K": {"300 K": [-304, -128, -36, null], "600 K": [-396, -208, -90, null], "900 K": [-471, -281, -150, null]}, "seebeck_coefficient_with_scattering_by_density_of_states_microvolt_per_K": {"300 K": [-254, -91, -9, null], "600 K": [-341, -156, -16, null], "900 K": [-395, -203, -42, null]}, "seebeck_coefficient_by_axis_microvolt_per_K": {"a": {"300 K": [-304, -128, -36, null], "600 K": [-396, -207, -90, null], "900 K": [-471, -281, -151, null]}, "c": {"300 K": [-304, -129, -37, null], "600 K": [-397, -209, -92, null], "900 K": [-471, -281, -148, null]}}, "conductivity_over_relaxation_time_1e18_per_ohm_m_s": {"300 K": [0.12, 1.2, 9.7, null], "600 K": [0.11, 1.1, 9.1, null], "900 K": [0.1, 0.99, 8.0, null]}, "conductivity_over_relaxation_time_by_axis_1e18_per_ohm_m_s": {"a": {"300 K": [0.12, 1.2, 9.9, null], "600 K": [0.12, 1.1, 9.3, null], "900 K": [0.1, 1.0, 8.1, null]}, "c": {"300 K": [0.11, 1.1, 9.3, null], "600 K": [0.11, 1.1, 8.7, null], "900 K": [0.096, 0.94, 7.6, null]}}, "fermi_level_above_the_conduction_band_bottom_eV": {"300 K": [-0.02, 0.06, 0.31, null], "600 K": [-0.11, 0.03, 0.28, null], "900 K": [-0.22, -0.03, 0.23, null]}, "conductivity_mass_in_electron_masses": {"300 K": [0.23, 0.24, 0.29, null], "600 K": [0.25, 0.25, 0.31, null], "900 K": [0.28, 0.29, 0.35, null]}, "seebeck_mass_in_electron_masses": {"300 K": [0.23, 0.23, 0.26, null], "600 K": [0.23, 0.24, 0.34, null], "900 K": [0.28, 0.29, 0.44, null]}, "highest_power_factor_over_relaxation_time_1e10_W_per_m_K2_s": {"300 K": 8.1, "600 K": 24, "900 K": 41}, "doping_at_that_power_factor_per_cm3": {"300 K": 5e+20, "600 K": 6e+20, "900 K": 8e+20}, "seebeck_coefficient_at_that_power_factor_microvolt_per_K": {"300 K": -52, "600 K": -85, "900 K": -106}, "with_a_coefficient_of_at_least_100_microvolt_per_K": {"highest_power_factor_over_relaxation_time_1e10_W_per_m_K2_s": {"300 K": 1.9, "600 K": 6.1}, "doping_at_that_power_factor_per_cm3": {"300 K": 9e+18, "600 K": 6e+19}, "seebeck_coefficient_at_that_power_factor_microvolt_per_K": {"300 K": -133, "600 K": -100}}, "gap_of_these_bands_eV": 2.11}, "ground_state": {"method": "r²SCAN+rVV10", "program": "dft", "energy_above_hull_meV_per_atom": 0, "magnetic_order": "none"}, "notes_on_the_results": {"notes": ["The bands are r²SCAN's, corrected by a fit to HSE06's own levels at 49 k-points. Near the edges the fit misses a point that is left out of it by about 2 meV, on average.", "The bands have a gap of 2.11 eV, against a gap of 1.66 eV in r²SCAN with spin–orbit coupling.", "Within 0.3 eV of their bottom, the conduction bands have minima at Γ (one valley).", "A null Seebeck coefficient at one doping is where the Fermi level would lie over 0.5 eV beyond the gap, which wasn't calculated.", "The highest power factor is sought among the dopings of 10¹⁷ to 10²¹ per cm³ that give the coefficient the carriers' own sign, and leave the Fermi level within 0.5 eV of the gap. At 600 and 900 K it is still rising at one of those limits. At 300 and 600 K its coefficient is under 100 μV/K in size, so the carriers' own conduction of heat would leave a poor thermoelectric."], "on_the_method": {"known_error": "In our only tests with gaps over 1 eV in r²SCAN, on three oxides and TiCoSb, whose gaps reach 2.2 eV, it fell short of all 14 measured coefficients, typically by a third."}}, "run_times": {"this_property": ["r²SCAN single point, 2 runs (10 atoms): 8 s (192 k-points) and 10 s (4×4×4 k-mesh) on 4 vCPUs.", "r²SCAN single point with band energies, 3 runs (10 atoms, 4×4×4 k-mesh): from 5 s (bands at 33 k-points) to 24 s (bands at 27 k-points) on 4 vCPUs, summing to 49 s.", "r²SCAN+SOC single point with band energies, 5 runs (10 atoms, 4×4×4 k-mesh): from 8 s (bands at 7 k-points) to 24 s (bands at 129 k-points) on 16 vCPUs (AMD EPYC), summing to 67 s.", "Gaussian-process model of a hybrid's correction to the bands, 3 runs: 1 to 2 s each on 4 vCPUs (AMD EPYC), summing to 4 s.", "HSE06+SOC single point with band energies, 2 runs (10 atoms, 3×3×3 k-mesh, light settings): 96 s (bands at 19 k-points) and 1.7 min (bands at 23 k-points) on 16 vCPUs (AMD EPYC).", "BoltzTraP2, band interpolation and Boltzmann transport (10 atoms, 7 bands, 167 irreducible k-points): 4 s on 4 vCPUs (AMD EPYC).", "BoltzTraP2, band interpolation and search for valleys (10 atoms, 7 bands, 167 irreducible k-points): 2 s on 4 vCPUs (AMD EPYC).", "Together these used 76 vCPU-minutes."]}}